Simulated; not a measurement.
{"fragment": "Ir(acac)(CO)", "formula": "IrC6H7O3", "abbreviations": {"acac": "acetylacetonate, C5H7O2"}, "face": "Ir(211)", "about": "Part of a network of reactions for the thermal atomic layer deposition of Ir on itself. The slab was cut from the crystal at rev-vdW-DF2's lattice (a = 3.859 Å), and is 8.5 Å thick, with its lowest 50% of atoms held. It has (111) terraces three atoms wide, between (100) steps. In rev-vdW-DF2's tests of this slab with Cl, CO and an adatom, a finer k-mesh than the energies' moved an energy of adsorption by up to 0.008 eV (0.4%), a wider cell (where the site was the same) by 0.009 eV (0.5%), and more held layers by 0.02 eV (1.2%), where the percentages are of those energies' mean size.", "method": "Plane-wave PAW DFT. rev-vdW-DF2 made the structures and vibrations, from starts that learned potentials proposed, and r²SCAN+rVV10, optB88-vdW and RPBE are single points on those structures. optB88-vdW is close kin to rev-vdW-DF2, so their agreement shows little, and RPBE has no dispersion, so it binds large fragments too weakly. A star marks what is adsorbed. Each fragment is alone in its cell on a clean face, where a film that grows is crowded and rough. Energies are electronic, with no zero-point energy unless they say so. The slab is Ir120, with its lowest 60 atoms held, in a cell of 1.82 nm² by 25 Å, with a dipole correction. Its k-mesh is 2×2 shifted for structures and 2×2 shifted for energies, which are extrapolated from a Gaussian smearing of 0.2 eV. Each energy had a search for lower electronic states. rev-vdW-DF2's also tested for a magnet, and the other methods have spin only where it found one. Free molecules and solids were relaxed in rev-vdW-DF2 too, in cells and meshes of their own, and each method has one cutoff for them and the slab. Atoms count as bonded within 1.22 times the sum of their covalent radii plus 0.1 Å, and hollows of different stacking aren't told apart. Wavenumbers are with the slab held still, so by the reduced mass the stretch of a bond to one of its atoms is too low, by up to about half where that atom is much the lighter.", "search": "The learned potential PET-MAD relaxed 112 starts, which were made by docking it at random sites. It then tried 96 changes to the lowest. Another learned potential relaxed 144 more starts. DFT relaxed 4 of the proposed structures.", "known_errors": ["Against 9 binding energies of H, O and small molecules on Ru, Rh and Ir, derived from measurements, the mean absolute error was 0.33 eV (29% of the mean size) in rev-vdW-DF2, 0.49 (43%) in r²SCAN+rVV10, 0.33 (29%) in optB88-vdW and 0.29 (25%) in RPBE. In rev-vdW-DF2, all of them were too strong. RPBE's error is mostly that of NH₃ and two alkanes, which it binds too weakly or not at all. In rev-vdW-DF2, 7 differences between them of over 0.2 eV (0.61 on average) were 25% off, and 100% had the right sign. So rev-vdW-DF2 missed our pass mark (0.2 eV and 25%, with differences under 50% off and 85% right in sign). Trends between faces are barely tested. No measured case had a halogen, a precursor or a large ligand, or was on Mo or a compound.", "In all 26 whole reactions that were checked against tabulated enthalpies (of metal halides, carbonyls and RuO₄), all four methods put the way from the gaseous precursor to the film too far uphill, by a mean 1.6 to 1.9 eV a molecule (47% to 57% of the mean size). Their spread doesn't show this error, and how it's shared among the steps is unknown.", "A random 75 early fragments were searched again, about three times as hard and from another seed. In rev-vdW-DF2 that found a state over 0.1 eV lower (3% of a mean formation energy) in 6 of them, by at most 0.8 eV. The larger ones among them had had about 50 to 65 starts on PET-MAD, where later ones have 112."], "first_starts_that_became_something_else_on_PET-MAD": {"Ir(CH3C(O)CHC(CH3)OCO)*": 1, "Ir(acac)* + CO*": 1}, "formation_energy_eV": {"reaction": "Ir(solid) + 6 CH4(g) + 3 H2O(g) → Ir(acac)(CO)* + 11.5 H2(g)", "rev-vdW-DF2": 4.51, "r²SCAN+rVV10": 4.92, "optB88-vdW": 4.27, "RPBE": 7.07, "range": "2.80 eV, 54% of their mean size (0.65 eV without RPBE)", "signs": "agree"}, "in_rev-vdW-DF2": {"bonded": "Ir to 5 Ir; C to 1 Ir (×2); O to 1 Ir", "bonds_to_the_slab_Å": {"Ir1–Ir(s)": [2.61, 2.65, 2.72, 2.72, 2.78], "C6–Ir(s)": [2.2], "O7–Ir(s)": [2.0], "C8–Ir(s)": [2.15]}, "own_bonds_Å": {"C2–C6": 1.51, "C6–O7": 1.37, "C6–C8": 1.46, "C8–C10": 1.47, "C10–C11": 1.51, "Ir1–O15": 2.19, "C10–O15": 1.28, "Ir1–C16": 1.86, "C16–O17": 1.16}, "bader_charge_e": -0.33, "bader_charges_e": {"Ir1": 0.37, "C2": 0.04, "C6": 0.49, "O7": -0.95, "C8": -0.11, "C10": 0.77, "C11": 0.0, "O15": -1.06, "C16": 0.93, "O17": -1.1}, "work_function_eV": {"clean": 5.53, "with_it": 5.16}, "d_band_centre_of_the_bonded_atoms_when_clean_eV": -2.05, "largest_move_of_a_slab_atom_Å": 0.09, "wavenumbers_cm-1": "45 56 61 80 97 107 126 142 150 169 178 186 227 273 298 369 396 417 420 474 502 512 540 557 586 746 839 874 957 959 978 992 1107 1217 1241 1322 1338 1349 1370 1403 1415 1424 1444 1969 2929 2931 3002 3008 3025 3052 3071", "poses_and_their_eV_above_it_on_the_structures_mesh": [["Ir to 5 Ir; C to 1 Ir (×2); O to 1 Ir", 0.0], ["Ir to 5 Ir; C to 1 Ir (×2); O to 1 Ir", 0.08], ["Ir to 5 Ir; C to 1 Ir (×2); O to 2 Ir", 0.08], ["Ir to 5 Ir; C to 1 Ir (×2); O to 1 Ir", 0.16]], "structure_Å": "Ir1 0.00 0.00 0.87; C2 -4.25 3.95 2.91; H3 -4.05 4.16 3.97; H4 -5.11 4.56 2.60; H5 -4.50 2.90 2.79; C6 -3.05 4.38 2.09; O7 -2.97 5.74 1.95; C8 -1.81 3.64 1.91; H9 -0.92 4.25 1.71; C10 -1.48 2.24 2.25; C11 -2.37 1.37 3.10; H12 -3.37 1.19 2.68; H13 -1.88 0.40 3.25; H14 -2.51 1.86 4.08; O15 -0.28 1.86 2.00; C16 0.52 -1.13 2.25; O17 0.85 -1.86 3.09; Ir(s) -0.14 1.36 -1.40; Ir(s) 0.42 -1.35 -1.32; Ir(s) 2.28 0.44 -0.64; Ir(s) -1.85 -1.81 0.02; Ir(s) -2.44 0.84 0.00; Ir(s) -2.91 3.52 0.07; Ir(s) -3.49 6.21 0.09"}, "run_times": ["a search for a fragment's poses with the learned potential PET-MAD (137 atoms): 1,297 s on 16 vCPUs (AMD EPYC).", "relaxations with a learned potential, and not DFT (137 atoms): 53 s on one shared H100.", "rev-vdW-DF2 relaxation of a slab, 5 runs (120 to 137 atoms): 117 to 1,663 s each on 16 vCPUs (AMD EPYC).", "rev-vdW-DF2 single point on a slab, with a search for lower electronic states, 3 runs (120 to 137 atoms): 74 to 1,079 s each on 16 vCPUs (AMD EPYC).", "r²SCAN+rVV10 single point on a slab, with a search for lower electronic states, 2 runs (120 to 137 atoms): 294 to 498 s each on 16 vCPUs (AMD EPYC, Intel Xeon).", "optB88-vdW single point on a slab, with a search for lower electronic states, 2 runs (120 to 137 atoms): 106 to 119 s each on 16 vCPUs (AMD EPYC).", "RPBE single point on a slab, with a search for lower electronic states, 2 runs (120 to 137 atoms): 81 to 113 s each on 16 vCPUs (AMD EPYC).", "rev-vdW-DF2 force constants of an adsorbate by finite differences in the DFT code, 3 runs (137 atoms): 1,272 to 3,045 s each on 16 vCPUs (AMD EPYC, Intel Xeon)."]}